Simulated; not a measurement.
{"formula": "Rb3TlBr4", "space_group": "I4/mmm", "property": "band gap", "method": {"name": "HSE06, without phonons or spin–orbit coupling, but for the values that name the coupling", "program": "dft", "known_error": "In our tests on ten halides of Tl or Pb, HSE06 without spin–orbit coupling missed the measured gap by 0.3 eV on average, either way."}, "notes": ["The change that spin–orbit coupling makes to the gap is from HSE06 made self-consistent with it.", "In our tests on five halides of Tl or Pb, HSE06's gap with the coupling was 0.4 to 1.0 eV narrower than the measured one.", "Coordinates of k are in the reciprocal axes of the conventional cell."], "values": {"band_gap_eV": 4.23, "gap_type": "indirect, but nearly direct", "valence_top_at": "zone-boundary point k = (0.5, 0.5, 0.5)", "conduction_bottom_at": "zone-boundary point k = (0.5, 0.5, 0)", "least_direct_gap_eV": 4.26, "least_direct_gap_at": "zone-boundary point k = (0.5, 0.5, 0)", "band_gap_with_spin_orbit_eV": 3.65, "gap_type_with_spin_orbit": "direct, or nearly so", "least_direct_gap_with_spin_orbit_eV": 3.65}, "structure": {"cell": {"a": 6.778, "c": 13.56}, "sites": [["Rb", "2a", 0, 0, 0], ["Rb", "4d", 0, 0.5, 0.25], ["Tl", "2b", 0, 0, 0.5], ["Br", "4c", 0, 0.5, 0], ["Br", "4e", 0, 0, 0.2543]], "relaxed_in": "r²SCAN+rVV10", "starting_structure": "a calculated one from the Alexandria database"}, "ground_state": {"method": "r²SCAN+rVV10", "program": "dft", "energy_above_hull_meV_per_atom": 11, "band_gap_eV": 3.77, "band_gap_with_spin_orbit_eV": 3.18, "magnetic_order": "none"}, "notes_on_the_results": {"notes": ["At their nearest, the two edges' k-points lie 0.23 Å⁻¹ apart."]}, "run_times": {"this_property": ["HSE06 single point with band energies, 2 runs (8 atoms, 16 k-points): 7 s (bands at 1 k-point) and 16 s (bands at 2 k-points) on 16 vCPUs.", "HSE06+SOC single point with band energies (8 atoms, 16 k-points, bands at 1 k-point): 23 s on 16 vCPUs (AMD EPYC).", "Together these used 12 vCPU-minutes."]}}